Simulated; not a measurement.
{"formula": "LiAlSn", "space_group": "F-43m", "property": "band gap", "method": {"name": "HSE06, without phonons or spin–orbit coupling, but for the values that name the coupling", "program": "dft", "known_error": "In our tests on 27 semiconductors to which it gave under 1 eV, HSE06 missed the measured gap by 0.2 eV on average."}, "notes": ["The change that spin–orbit coupling makes to the gap is from HSE06 made self-consistent with it.", "In our tests on 16 gaps under 4 eV, HSE06 with the coupling was 0.2 eV narrower than measured on average, and it can be 1 eV narrower in an ionic crystal."], "structure": {"cell": {"a": 6.411}, "sites": [["Li", "4a", 0, 0, 0], ["Al", "4b", 0.5, 0.5, 0.5], ["Sn", "4c", 0.25, 0.25, 0.25]], "relaxed_in": "r²SCAN", "starting_structure": "a calculated one from the Alexandria database"}, "values": {"band_gap_eV": 0.47, "gap_type": "indirect", "valence_top_at": "Γ", "conduction_bottom_at": "X", "least_direct_gap_eV": 1.7, "least_direct_gap_at": "Γ", "band_gap_with_spin_orbit_eV": 0.3, "least_direct_gap_with_spin_orbit_eV": 1.54}, "ground_state": {"method": "r²SCAN", "program": "dft", "energy_above_hull_meV_per_atom": 0, "band_gap_eV": 0.34, "band_gap_with_spin_orbit_eV": 0.19, "magnetic_order": "none"}, "run_times": {"this_property": ["HSE06 single point with band energies (3 atoms, 6×6×6 k-mesh, bands at 1 k-point): 7 s on 16 vCPUs (Intel Xeon).", "HSE06 single point (3 atoms, 4×4×4 k-mesh): 5 s on 16 vCPUs (Intel Xeon).", "HSE06+SOC single point (3 atoms, 4×4×4 k-mesh): 7 s on 16 vCPUs (AMD EPYC).", "Together these used 5.1 vCPU-minutes."]}}